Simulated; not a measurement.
{"formula": "AuS", "space_group": "C2/c", "property": "band gap", "method": {"name": "HSE06, without phonons or spin–orbit coupling, but for the values that name the coupling", "program": "dft", "known_error": "In our tests HSE06 closed several narrow gaps, of up to 0.3 eV, and an optical one of 0.75 eV. A zero can also be false where the real crystal has a lower symmetry."}, "notes": ["The calculation keeps the crystal's symmetry, so it could miss a gap that needs orbitals or charges to order, or atoms to pair."], "caution": "The crystal's structure or ground state is in some doubt; see the notes after the results.", "structure": {"cell": {"a": 5.875, "b": 4.577, "c": 6.365, "beta": 108.44}, "sites": [["Au", "4c", 0.25, 0.25, 0], ["S", "4e", 0, 0.0897, 0.25]], "relaxed_in": "r²SCAN", "starting_structure": "a guess, made by putting other elements into a known structure and scaling its cell"}, "values": {"band_gap_eV": 0.0, "band_gap_with_spin_orbit_eV": 0.0}, "ground_state": {"method": "r²SCAN", "program": "dft", "energy_above_hull_meV_per_atom": 77, "band_gap_eV": 0.0, "band_gap_with_spin_orbit_eV": 0.0, "magnetic_order": "none"}, "notes_on_the_results": {"notes": ["When HSE06 is made self-consistent with spin–orbit coupling, there is still no gap.", "The remaining notes are on the crystal's structure and ground state.", "The crystal's relaxation moved far from the starting structure.", "The crystal lies 77 meV per atom above another structure of this formula, one built by analogy with a form of AuSe, in space group C2/m."]}, "run_times": {"this_property": ["HSE06 single point with band energies (4 atoms, 180 k-points, bands at 9 k-points): 11 s on 16 vCPUs (Intel Xeon).", "r²SCAN+SOC single point with band energies (4 atoms, 324 k-points, with a search for the band edges over many further k-points): 11 s on 16 vCPUs (AMD EPYC).", "HSE06+SOC single point with band energies (4 atoms, 180 k-points, bands at 2 k-points): 56 s on 16 vCPUs (AMD EPYC).", "Together these used 21 vCPU-minutes."]}}